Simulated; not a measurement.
{"series": "Ions by the loss of NiPr2 from Sb(NiPr2)X2, in the gas", "what_changes": "the ligand X", "about": "These values are gathered from the members' own records, and the series may have further members that aren't given here. A pair of members is compared in the methods that have both. The methods disagree on it if two put it in opposite orders, each by more than any stated margin, and it's otherwise too close to tell if one is within that margin. Signs are counted likewise. A percentage is null where the mean size is within the margin. Agreement between methods doesn't show that they're right.", "quantities": [{"quantity": "the threshold at 0 K of dissociative attachment, with the electron on what is lost, in eV", "methods_and_checks": ["A threshold is the least energy that an electron has to bring for the parts at rest, with no barrier or resonance calculated, and a negative one means that the step gives out energy. Single points in PySCF, in a triple-zeta basis with diffuse functions (quadruple zeta for CCSD(T)), on ωB97X-D3(BJ) structures, with a shared spin–orbit shift and, unless the value is vertical, zero-point energy. A member may never have been made. Each ion has the lowest form that any start reached. Other isomers weren't searched for, and may lie lower. Thresholds of attachment aren't checked against measurements."], "members": [{"member": "e⁻ + SbH2(NiPr2) → SbH2 + NiPr2⁻ (X = H)", "ωB97M-V": 1.22, "PBE0-D3(BJ)": 1.24, "r²SCAN-D4": 1.05, "B2GP-PLYP-D3(BJ)": 1.27, "CCSD(T)": 1.17}, {"member": "e⁻ + SbMe2(NiPr2) → SbMe2 + NiPr2⁻ (X = Me)", "ωB97M-V": 1.46, "PBE0-D3(BJ)": 1.45, "r²SCAN-D4": 1.26, "B2GP-PLYP-D3(BJ)": 1.48}, {"member": "e⁻ + SbCl2(NiPr2) → SbCl2 + NiPr2⁻ (X = Cl)", "ωB97M-V": 1.66, "PBE0-D3(BJ)": 1.67, "r²SCAN-D4": 1.51, "B2GP-PLYP-D3(BJ)": 1.74}], "agreement": {"margin": 0.05, "all methods": {"on_each_member's_sign": {"agree": 3, "disagree": 0}, "on_each_pair's_order": {"agree": 3, "disagree": 0}}, "PBE0-D3(BJ) against ωB97M-V": {"on_each_member's_sign": {"agree": 3, "disagree": 0}, "on_each_pair's_order": {"agree": 3, "disagree": 0}, "mean_difference": 0.00667, "mean_absolute_difference_as_percent_of_the_mean_size": 0.9, "mean_absolute_difference_in_changes_between_members_as_percent_of_their_mean_size": 6.8}, "r²SCAN-D4 against ωB97M-V": {"on_each_member's_sign": {"agree": 3, "disagree": 0}, "on_each_pair's_order": {"agree": 3, "disagree": 0}, "mean_difference": -0.173, "mean_absolute_difference_as_percent_of_the_mean_size": 12.0, "mean_absolute_difference_in_changes_between_members_as_percent_of_their_mean_size": 11.4}, "B2GP-PLYP-D3(BJ) against ωB97M-V": {"on_each_member's_sign": {"agree": 3, "disagree": 0}, "on_each_pair's_order": {"agree": 3, "disagree": 0}, "mean_difference": 0.05, "mean_absolute_difference_as_percent_of_the_mean_size": 3.5, "mean_absolute_difference_in_changes_between_members_as_percent_of_their_mean_size": 13.6}}}, {"quantity": "the threshold at 0 K of dissociative ionisation, in eV", "methods_and_checks": ["A threshold is the least energy that an electron has to bring for the parts at rest, with no barrier or resonance calculated, and a negative one means that the step gives out energy. Single points in PySCF, in a triple-zeta basis with diffuse functions (quadruple zeta for CCSD(T)), on ωB97X-D3(BJ) structures, with a shared spin–orbit shift and, unless the value is vertical, zero-point energy. A member may never have been made. Each ion has the lowest form that any start reached. Other isomers weren't searched for, and may lie lower. The check that follows covers only the members that are marked as within it. On 16 measured thresholds of dissociative ionisation (of halomethanes, three hydrides and three carbonyls), ωB97M-V is off by a mean of 0.25 eV (2.1%), which passes the limit of 3% that was set beforehand, as do its trends."], "members": [{"member": "e⁻ + SbH2(NiPr2) → SbH2⁺ + NiPr2 + 2 e⁻ (X = H)", "ωB97M-V": 10.59, "PBE0-D3(BJ)": 10.61, "r²SCAN-D4": 10.58, "B2GP-PLYP-D3(BJ)": 10.61, "CCSD(T)": 10.59}, {"member": "e⁻ + SbMe2(NiPr2) → SbMe2⁺ + NiPr2 + 2 e⁻ (X = Me)", "ωB97M-V": 9.67, "PBE0-D3(BJ)": 9.6, "r²SCAN-D4": 9.52, "B2GP-PLYP-D3(BJ)": 9.7}, {"member": "e⁻ + SbCl2(NiPr2) → SbCl2⁺ + NiPr2 + 2 e⁻ (X = Cl)", "ωB97M-V": 10.73, "PBE0-D3(BJ)": 10.64, "r²SCAN-D4": 10.49, "B2GP-PLYP-D3(BJ)": 10.75}], "agreement": {"margin": 0.05, "all methods": {"on_each_member's_sign": {"agree": 3, "disagree": 0}, "on_each_pair's_order": {"agree": 2, "disagree": 1}}, "PBE0-D3(BJ) against ωB97M-V": {"on_each_member's_sign": {"agree": 3, "disagree": 0}, "on_each_pair's_order": {"agree": 2, "disagree": 0, "too_close_to_tell": 1}, "mean_difference": -0.0467, "mean_absolute_difference_as_percent_of_the_mean_size": 0.6, "mean_absolute_difference_in_changes_between_members_as_percent_of_their_mean_size": 10.4}, "r²SCAN-D4 against ωB97M-V": {"on_each_member's_sign": {"agree": 3, "disagree": 0}, "on_each_pair's_order": {"agree": 2, "disagree": 1}, "mean_difference": -0.133, "mean_absolute_difference_as_percent_of_the_mean_size": 1.3, "mean_absolute_difference_in_changes_between_members_as_percent_of_their_mean_size": 21.7}, "B2GP-PLYP-D3(BJ) against ωB97M-V": {"on_each_member's_sign": {"agree": 3, "disagree": 0}, "on_each_pair's_order": {"agree": 3, "disagree": 0}, "mean_difference": 0.0233, "mean_absolute_difference_as_percent_of_the_mean_size": 0.2, "mean_absolute_difference_in_changes_between_members_as_percent_of_their_mean_size": 0.9}}}, {"quantity": "the threshold at 0 K of dissociative attachment, with the electron on what remains, in eV", "methods_and_checks": ["A threshold is the least energy that an electron has to bring for the parts at rest, with no barrier or resonance calculated, and a negative one means that the step gives out energy. Single points in PySCF, in a triple-zeta basis with diffuse functions (quadruple zeta for CCSD(T)), on ωB97X-D3(BJ) structures, with a shared spin–orbit shift and, unless the value is vertical, zero-point energy. A member may never have been made. Each ion has the lowest form that any start reached. Other isomers weren't searched for, and may lie lower. Thresholds of attachment aren't checked against measurements."], "members": [{"member": "e⁻ + SbH2(NiPr2) → SbH2⁻ + NiPr2 (X = H)", "ωB97M-V": 0.64, "PBE0-D3(BJ)": 0.58, "r²SCAN-D4": 0.43, "B2GP-PLYP-D3(BJ)": 0.76, "CCSD(T)": 0.66}, {"member": "e⁻ + SbMe2(NiPr2) → SbMe2⁻ + NiPr2 (X = Me)", "ωB97M-V": 1.35, "PBE0-D3(BJ)": 1.3, "r²SCAN-D4": 1.15, "B2GP-PLYP-D3(BJ)": 1.42}, {"member": "e⁻ + SbCl2(NiPr2) → SbCl2⁻ + NiPr2 (X = Cl)", "note": "The methods disagree on the spin of SbCl2⁻: the triplet is lower in PBE0-D3(BJ) and r²SCAN-D4, by up to 0.10 eV. The relaxed SbCl2⁻ is taken as the singlet in every method.", "ωB97M-V": 0.51, "PBE0-D3(BJ)": 0.52, "r²SCAN-D4": 0.43, "B2GP-PLYP-D3(BJ)": 0.65}], "agreement": {"margin": 0.05, "all methods": {"on_each_member's_sign": {"agree": 3, "disagree": 0}, "on_each_pair's_order": {"agree": 2, "disagree": 0, "too_close_to_tell": 1}}, "PBE0-D3(BJ) against ωB97M-V": {"on_each_member's_sign": {"agree": 3, "disagree": 0}, "on_each_pair's_order": {"agree": 3, "disagree": 0}, "mean_difference": -0.0333, "mean_absolute_difference_as_percent_of_the_mean_size": 4.8, "mean_absolute_difference_in_changes_between_members_as_percent_of_their_mean_size": 8.3}, "r²SCAN-D4 against ωB97M-V": {"on_each_member's_sign": {"agree": 3, "disagree": 0}, "on_each_pair's_order": {"agree": 2, "disagree": 0, "too_close_to_tell": 1}, "mean_difference": -0.163, "mean_absolute_difference_as_percent_of_the_mean_size": 19.6, "mean_absolute_difference_in_changes_between_members_as_percent_of_their_mean_size": 15.5}, "B2GP-PLYP-D3(BJ) against ωB97M-V": {"on_each_member's_sign": {"agree": 3, "disagree": 0}, "on_each_pair's_order": {"agree": 3, "disagree": 0}, "mean_difference": 0.11, "mean_absolute_difference_as_percent_of_the_mean_size": 13.2, "mean_absolute_difference_in_changes_between_members_as_percent_of_their_mean_size": 8.3}}}]}